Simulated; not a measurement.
{"formula": "Na2Pb2USe6", "space_group": "C2/m", "property": "band gap", "method": {"name": "HSE06, without phonons or spin–orbit coupling, but for the values that name the coupling", "program": "dft", "known_error": "In our three tests on gaps that end in an empty f level, HSE06 without spin–orbit coupling lay 0 to 1.1 eV above the measured optical gap."}, "notes": ["The change that spin–orbit coupling makes to the gap is from HSE06 made self-consistent with it.", "Coordinates of k are in the reciprocal axes of the conventional cell."], "values": {"band_gap_eV": 1.64, "gap_type": "direct", "valence_top_at": "zone-boundary point k = (0.5, 0.5, 0)", "conduction_bottom_at": "zone-boundary point k = (0.5, 0.5, 0)", "least_direct_gap_eV": 1.64, "band_gap_with_spin_orbit_eV": 1.4, "least_direct_gap_with_spin_orbit_eV": 1.4}, "structure": {"cell": {"a": 7.479, "b": 12.536, "c": 7.124, "beta": 110.88}, "sites": [["Na", "4g", 0, 0.1788, 0], ["Pb", "4h", 0, 0.3323, 0.5], ["U", "2c", 0, 0, 0.5], ["Se", "4i", 0.2112, 0, 0.266], ["Se", "8j", 0.2325, 0.1515, 0.7379]], "relaxed_in": "r²SCAN+rVV10", "starting_structure": "a calculated one from the Alexandria database"}, "ground_state": {"method": "r²SCAN+rVV10", "program": "dft", "energy_above_hull_meV_per_atom": 64, "band_gap_eV": 0.75, "band_gap_with_spin_orbit_eV": 0.56, "magnetic_order": "none"}, "notes_on_the_results": {"notes": ["The coupling changes the ground state's gap by at most a third, and on average narrows its direct gaps by under a third of the least one, so the bands are taken not to be inverted by it."]}, "run_times": {"this_property": ["HSE06 single point with band energies, 3 runs (11 atoms, bands at 7 k-points): from 91 s (18 k-points) to 4.6 min (60 k-points) on 16 vCPUs (Intel Xeon), summing to 10 min.", "HSE06+SOC single point with band energies (11 atoms, 36 k-points, bands at 2 k-points): 11 min on 32 vCPUs (Intel Xeon).", "Together these used 8.7 vCPU-hours."]}}